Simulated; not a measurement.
{"formula": "Cu4GaP10", "space_group": "R3m", "property": "electric field gradients and quadrupole couplings", "method": {"name": "r²SCAN", "program": "dft", "known_error": "In our tests on 74 crystals, 83 quadrupole couplings of various elements lay typically 10% from the measured ones, and within 25% four times in five, though small ones can be far off."}, "notes": ["The gradients are for atoms at rest. Vzz is the tensor's principal value of largest size. A coupling is the size of eQVzz/h, for the isotope's tabulated quadrupole moment Q (Stone, IAEA, INDC(NDS)-0833, 2021). A site's number counts its element's sites in the structure's order.", "At Ga, P1, P2, P3 and P4, a coarser mesh of k-points may change the gradient by up to a quarter, or by 0.04 × 10²¹ V/m² where it is small."], "caution": "Some of these results are doubtful; see the notes after them.", "values": {"sites": {"Cu1": {"Vzz_1e21_V_per_m2": -0.99, "asymmetry": 0.0, "Vzz_axis": "along c (towards a neighbouring P)", "isotope": "63Cu", "quadrupole_coupling_size_MHz": 5.26, "highest_NQR_line_MHz": 2.63}, "Cu2": {"Vzz_1e21_V_per_m2": -1.54, "asymmetry": 0.76, "Vzz_axis": "at 39° to its shortest bond (to P)", "isotope": "63Cu", "quadrupole_coupling_size_MHz": 8.21, "highest_NQR_line_MHz": 4.49}, "Ga": {"Vzz_1e21_V_per_m2": -6.4, "asymmetry": 0.0, "isotope": "69Ga", "quadrupole_coupling_size_MHz": 26.4, "highest_NQR_line_MHz": 13.2}, "P1": {"Vzz_1e21_V_per_m2": -8.22, "asymmetry": 0.0}, "P2": {"Vzz_1e21_V_per_m2": -7.12, "asymmetry": 0.86}, "P3": {"Vzz_1e21_V_per_m2": -6.98, "asymmetry": 0.81}, "P4": {"Vzz_1e21_V_per_m2": -7.83, "asymmetry": 0.08}}}, "structure": {"cell": {"a": 7.061, "c": 17.557}, "sites": [["Cu", "3a", 0, 0, 0], ["Cu", "9b", 0.1301, 0.8699, 0.4659], ["Ga", "3a", 0, 0, 0.5858], ["P", "3a", 0, 0, 0.1257], ["P", "9b", 0.1654, 0.8346, 0.3346], ["P", "9b", 0.1639, 0.8361, 0.8313], ["P", "9b", 0.1684, 0.8316, 0.9551]], "relaxed_in": "r²SCAN", "starting_structure": "a calculated one, made by putting other elements into a structure from the Materials Project or the Crystallography Open Database and relaxing it with the learned potential PET-OMat"}, "ground_state": {"method": "r²SCAN", "program": "dft", "energy_above_hull_meV_per_atom": 64, "magnetic_order": "none"}, "notes_on_the_results": {"notes": ["At Cu1, a coarser mesh of k-points changes the gradient by 11%.", "At Cu2, a coarser mesh of k-points changes the gradient by 5%.", "By Löwdin's projections, Cu1's d orbitals hold 9.68 electrons, and dxy + dx²−y² − (dxz + dyz)/2 − dz² is 0.00, with z along the axis of Vzz; Cu2's d orbitals hold 9.71 electrons, and dxy + dx²−y² − (dxz + dyz)/2 − dz² is −0.03, with z along the axis of Vzz. These counts move charge from anions to cations, so they compare only between sites with like neighbours, and to about 0.03 electron. A positive imbalance makes Vzz more positive, but uneven p orbitals, which aren't counted, often outweigh it.", "Where the asymmetry is near 1, Vzz's sign and axis say little."]}, "run_times": {"this_property": ["r²SCAN single point with electric field gradients (15 atoms, 9×9×9 k-mesh): 24 s on 16 vCPUs (AMD EPYC).", "r²SCAN single point with electric field gradients (15 atoms, 7×7×7 k-mesh): 46 s on 4 vCPUs (AMD EPYC).", "r²SCAN single point (15 atoms, 7×7×7 k-mesh): 52 s on 4 vCPUs (AMD EPYC).", "Together these used 13 vCPU-minutes."]}}